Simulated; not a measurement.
{"formula": "KCrW2O8", "space_group": "P-3m1", "property": "altermagnetism and spin splitting", "method": {"name": "r²SCAN+U (U = 1 eV on Cr and 3 eV on W)", "program": "dft", "known_error": "Its classing of a given order agreed with a second analysis for all 137 antiferromagnets in our tests, so it is as sure as the calculated order and structure."}, "notes": ["These values belong to the calculated collinear order, which may well not be the real one, and another order would have others.", "The values leave out spin–orbit coupling.", "The remaining notes are on the crystal's structure and ground state.", "In our tests on oxides, the gap in r²SCAN with a U missed measured ones by 0.5 eV on average, and was about as often too wide as too narrow.", "r²SCAN+U can choose the wrong magnetic order, or give one to a crystal that really has none."], "structure": {"cell": {"a": 5.673, "c": 7.009}, "sites": [["K", "1a", 0, 0, 0], ["Cr", "1b", 0, 0, 0.5], ["W", "2d", "1/3", "2/3", 0.2549], ["O", "2d", "1/3", "2/3", 1.0064], ["O", "6i", 0.1605, 0.8395, 0.3342]], "relaxed_in": "r²SCAN+U (U = 1 eV on Cr and 3 eV on W)", "starting_structure": "a calculated one from the Open Quantum Materials Database"}, "values": {"is_altermagnet": false, "largest_spin_moment_within_a_sphere_μB": 2.38}, "ground_state": {"method": "r²SCAN+U", "program": "dft", "energy_above_hull_meV_per_atom": 35, "magnetic_order": "antiferromagnetic"}, "notes_on_the_results": {"notes": ["In the calculated order, spins are opposed in 2/3 of the Cr–Cr pairs at 5.67 Å and in all at 7.01 Å. The real crystal's pattern can be another.", "It isn't an altermagnet, since a translation takes one spin's atoms to the other's, which makes the two spins' bands the same at every k-point. None of the orders that were searched is one."]}}